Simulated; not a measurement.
{"formula": "CaAg2SnF8", "space_group": "P2/m", "property": "effective masses", "method": {"name": "r²SCAN without spin–orbit coupling or phonons, as the bare bands' conductivity masses, averaged over each edge's carriers at 300 K", "program": "The DFT code and BoltzTraP2 26.3.1"}, "notes": ["A carrier's mass is the harmonic mean over directions.", "The distance to the next band is the least at one k-point, among the states within 0.1 eV of the edge.", "Spin–orbit coupling on its heavy atoms can change the masses markedly.", "Values are capped at 50 mₑ. A heavier mass is only rough, and the interpolation's noise can make it far too light.", "Coordinates of k are in the reciprocal axes of the conventional cell.", "The remaining notes are on the crystal's structure and ground state.", "r²SCAN puts Cu's and Ag's filled d levels too high, so such a compound's gap is typically 1 to 2 eV too narrow, and can close."], "caution": "Some of these results are doubtful; see the notes after them.", "structure": {"cell": {"a": 4.16, "b": 7.267, "c": 5.762, "beta": 96.02}, "sites": [["Ag", "2i", 0, 0.2436, 0], ["Ca", "1g", 0.5, 0, 0.5], ["Sn", "1h", 0.5, 0.5, 0.5], ["F", "2m", 0.0295, 0, 0.2724], ["F", "2n", 0.0888, 0.5, 0.2952], ["F", "4o", 0.4119, 0.2863, 0.7035]], "relaxed_in": "r²SCAN", "starting_structure": "a calculated one from the Alexandria database"}, "values": {"electron_mass_mₑ": 0.58, "electron_masses_by_direction_mₑ": {"at 6° from the normal to the ab plane": 0.53, "along b": 0.59, "at 6° from a": 0.62}, "electron_density_of_states_mass_mₑ": 0.57, "effective_density_of_conduction_states_at_300_K_per_cm3": 1.1e+19, "conduction_bottom_at": "Γ", "distance_to_the_next_conduction_band_eV": 3.06, "hole_mass_mₑ": 12, "hole_masses_by_direction_mₑ": {"along b": 7.1, "along c": 10, "normal to the bc plane": "over 50"}, "hole_density_of_states_mass_mₑ": 17, "effective_density_of_valence_states_at_300_K_per_cm3": 1.8e+21, "valence_top_at": "zone-boundary point k = (0.5, 0, 0)", "distance_to_the_next_valence_band_eV": 0.01}, "ground_state": {"method": "r²SCAN", "program": "dft", "energy_above_hull_meV_per_atom": 77, "magnetic_order": "none"}, "notes_on_the_results": {"notes": ["The valence band comes within 0.02 eV of its top at Γ too.", "Holes, whose edge lies at the zone-boundary point k = (0.5, 0, 0): 7.09 mₑ along b, 9.98 along c and 290 normal to the bc plane, with a harmonic mean of 12.3. Their band comes within 0.02 eV of that edge at Γ, where the gap counts as direct. Their density-of-states mass, with all bands and valleys, is 17.3 mₑ. At the edge's own wavevector, the next band lies 0.17 eV lower. Among the states within 0.1 eV of the edge, that vertical distance falls to about 0.01 eV.", "The gap of these bands, 1.76 eV, is well under HSE06's with spin–orbit coupling, 3.18, so their edges may be other states than the real ones, or have other shapes.", "The remaining notes are on the crystal's structure and ground state.", "The crystal's relaxation moved far from the starting structure."], "on_the_method": {"known_error": "We have no test on bands as narrow as its holes', whose masses depend strongly on the functional, and whose real carriers often hop as small polarons."}}, "run_times": {"this_property": ["r²SCAN single point with band energies, 5 runs (12 atoms, 48 k-points): from 8 s (bands at 100 k-points) to 11 s (bands at 286 k-points) on 16 vCPUs (AMD EPYC), summing to 47 s.", "r²SCAN single point with band energies (12 atoms, 48 k-points, bands at 1 k-point): 8 s on 4 vCPUs (AMD EPYC).", "BoltzTraP2, band interpolation and Boltzmann transport (12 atoms, 4 bands, 513 irreducible k-points): 8 s on 4 vCPUs (AMD EPYC).", "Together these used 14 vCPU-minutes."]}}